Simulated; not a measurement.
{"formula": "NpZn3P3", "space_group": "P6_3/mmc", "property": "orbital make-up of the electronic states", "method": {"name": "r²SCAN, with Löwdin's projections of the states", "program": "our DFT code", "known_error": "In our tests on 61 crystals, our DFT code and VASP agreed within 0.05 eV on a centre and 1 point on a share nine times in ten, but another choice of orbitals often changes a share by 10 to 60% of itself, and typically moves a centre by 0.1 eV, or by 0.3 for an early metal's d and 0.7 for a metal's p."}, "notes": ["Our DFT code projects the states on free atoms' orbitals, made orthogonal by Löwdin's method, and our own script averages over energy, so counts and shares are approximate.", "A shell's centre is the mean energy of the middle 80% of its filled states, over all its element's atoms, and its marks are the means around their 10% and 90% points. Its count includes its share of the bonds, so a formally empty shell has one too.", "In our tests against measurement (in arXiv:1505.05245 and arXiv:2007.11150), r²SCAN put the d states of Zn and Cd 1.6 to 3.2 eV too high.", "Energies are from the Fermi level, and states are counted down to −12 eV, or −17 for Np 6d, Zn 3d and P 3p. A shell may have gaps between its marks, so its centre is a mean and needn't be a level. Weight in a distant band can pull a mark far out, and the centre too.", "In reality the 5f states of Np are much changed by spin–orbit coupling and by correlation, which are left out, so their figures are only a rough guide.", "Densities of states are of both spins, and are converged to about 5%, except beside narrow peaks and in dips. Those at the Fermi level are averaged over about 0.1 eV, so beside a steep edge they take in its tail.", "The rest of the states lies in shells that aren't named, such as most elements' outer s, or in no orbital, as between the atoms. Most metals' empty p shells aren't projected on, so their neighbours' counts and shares take in part of that weight.", "The d shell of Np is wide enough to take in part of the neighbours' states, so its weight in the filled states and at the Fermi level can be too high.", "The remaining notes are on the crystal's structure and ground state.", "A partly filled 5f shell has several states in r²SCAN, and a calculation can end in one that is up to 0.1 eV per atom above the lowest, with another gap and another ranking of the magnetic orders. In our tests, r²SCAN's volumes for metals with moments on uranium, plutonium or americium ran from 6% too small to 15% too large.", "The ground state's moments on neptunium are the spins alone, without the orbital moments that spin–orbit coupling brings. The real moments on neptunium, and their order, may be quite different, and in many such metals they vanish.", "DFT can miss strong correlation in the 5f bands of neptunium, so the real states at the Fermi level may be quite different.", "r²SCAN can give a metal moments that are too large, or that the real one lacks, and can choose the wrong order."], "caution": "The crystal's structure or ground state is in some doubt; see the notes after the results.", "structure": {"cell": {"a": 4, "c": 19.756}, "sites": [["Np", "2a", 0, 0, 0], ["Zn", "2c", "1/3", "2/3", 0.25], ["Zn", "4f", "1/3", "2/3", 0.6288], ["P", "2d", "1/3", "2/3", 0.75], ["P", "4f", "1/3", "2/3", 0.0859]], "relaxed_in": "r²SCAN", "starting_structure": "a guess, made by putting other elements into another crystal's structure, and relaxing or resizing it with learned potentials"}, "values": {"filled_shells": {"Np 6d": {"electrons_per_atom": 2.4, "centre_eV": null, "lower_mark_eV": null, "upper_mark_eV": -1.7}, "Np 5f": {"electrons_per_atom": 4.2, "centre_eV": -1.28, "lower_mark_eV": -2.5, "upper_mark_eV": -0.8}, "Zn 3d": {"electrons_per_atom": 10.0, "centre_eV": -7.86, "lower_mark_eV": -8.2, "upper_mark_eV": -7.2}, "P 3p": {"electrons_per_atom": 4.3, "centre_eV": -3.52, "lower_mark_eV": -6.6, "upper_mark_eV": -1.7}}, "states_at_the_fermi_level_per_eV_per_atom": 0.066, "mean_states_per_eV_per_atom_in_ranges_from_the_fermi_level": {"−1.5 to 0 eV": 0.44, "−0.3 to 0 eV": 0.051, "0 to 0.3 eV": 0.07, "0 to 1.5 eV": 0.55}, "shares_at_the_fermi_level_percent": {"Np 6d": 36, "P 3p": 28, "Np 5f": 22, "Zn 3d": 2, "the rest": 11}, "states_at_the_fermi_level_per_eV_per_atom_of_its_element": {"Np 6d": 0.17, "Np 5f": 0.1, "Zn 3d": 0.003, "P 3p": 0.043}}, "ground_state": {"method": "r²SCAN", "program": "our DFT code", "energy_above_hull_meV_per_atom": 0, "magnetic_order": "ferromagnetic", "kind_of_order_is_decided_in_this_method": false}, "notes_on_the_results": {"notes": ["Part of Np 6d lies far down, among the s bands, which pull its lower mark down to −11.3 eV, and can pull its centre too, which comes out at −4.70 eV, so neither is given as a value.", "Within 1.5 eV of the Fermi level the density of states, per eV and atom and averaged over about 0.1 eV, is highest (1.26) at −1.30 eV. It stays above half of that from −1.43 to −0.98 eV. Within 1.5 eV of the Fermi level it is lowest (0.048) at −0.20 eV.", "The remaining notes are on the crystal's structure and ground state.", "The magnetic order is undecided, since the lowest states are too close to rank with confidence."]}, "run_times": {"this_property": ["Our DFT code, r²SCAN single point with density of states (14 atoms, 300 k-points, 1,444-point k-mesh for the density of states, spin-polarised): 49 s on 16 vCPUs (AMD EPYC)."]}}